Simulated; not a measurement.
{"formula": "V6Cr5Ge", "space_group": "Immm", "property": "electric field gradients and quadrupole couplings", "method": {"name": "r²SCAN", "program": "dft", "known_error": "In our tests on 74 crystals, none a known magnet or with a U, 83 quadrupole couplings lay typically 10% from the measured ones, but small ones can be far off, and in four salts with nearly degenerate d orbitals Fe's Mössbauer splittings were mostly 1.6 to 3 times too large."}, "notes": ["The gradients are for atoms at rest. Vzz is the tensor's principal value of largest size. A coupling is the size of eQVzz/h, for the isotope's tabulated quadrupole moment Q (Stone, IAEA, INDC(NDS)-0833, 2021). A site's number counts its element's sites in the structure's order.", "The gradients are those of the magnetic state, whose order, uneven filling of the orbitals or slight distortion can give a site a gradient or an asymmetry that the structure's symmetry forbids. Where it makes a site's atoms differ, the largest is given. An NQR line leaves out the hyperfine field of that order, which would split it.", "The remaining notes are on the crystal's structure and ground state.", "r²SCAN puts the magnetic metals Cr, Fe and Co too low in energy beside many of their compounds, so one that has been made can seem unstable, most of all where that element is among its competing phases.", "r²SCAN can give a metal moments that are too large, or that the real one lacks, and can choose the wrong order."], "caution": "Some of these results are doubtful; see the notes after them.", "values": {"sites": {"V1": {"Vzz_1e21_V_per_m2": 2.26, "asymmetry": 0.9, "Vzz_axis": "along a", "isotope": "51V", "quadrupole_coupling_size_MHz": 2.84, "highest_NQR_line_MHz": 0.556}, "V2": {"Vzz_1e21_V_per_m2": 2.19, "asymmetry": 0.16, "Vzz_axis": "along its bonds to Cr and Ge", "isotope": "51V", "quadrupole_coupling_size_MHz": 2.76, "highest_NQR_line_MHz": 0.589}, "Cr1": {"Vzz_1e21_V_per_m2": 6.42, "asymmetry": 0.11, "isotope": "53Cr", "quadrupole_coupling_size_MHz": 23.3, "highest_NQR_line_MHz": 11.7}, "Cr2": {"Vzz_1e21_V_per_m2": -0.05, "asymmetry": 0.13, "isotope": "53Cr", "quadrupole_coupling_size_MHz": 0.199, "highest_NQR_line_MHz": 0.1}, "Cr3": {"Vzz_1e21_V_per_m2": -2.67, "asymmetry": 0.3, "isotope": "53Cr", "quadrupole_coupling_size_MHz": 9.68, "highest_NQR_line_MHz": 4.91}, "Ge": {"Vzz_1e21_V_per_m2": 1.63, "asymmetry": 0.52, "isotope": "73Ge", "quadrupole_coupling_size_MHz": 7.74, "highest_NQR_line_MHz": 1.26}}}, "structure": {"cell": {"a": 4.16, "b": 5.934, "c": 12.502}, "sites": [["V", "4g", 0, 0.236, 0], ["V", "8l", 0, 0.2549, 0.3302], ["Cr", "2b", 0, 0.5, 0.5], ["Cr", "4i", 0, 0, 0.1685], ["Cr", "4j", 0.5, 0, 0.339], ["Ge", "2c", 0.5, 0.5, 0]], "relaxed_in": "r²SCAN", "starting_structure": "a calculated one from the Alexandria database"}, "ground_state": {"method": "r²SCAN", "program": "dft", "energy_above_hull_meV_per_atom": 71, "magnetic_order": "ferrimagnetic"}, "notes_on_the_results": {"notes": ["By Löwdin's projections, V1's d orbitals hold 3.98 electrons, and dxy + dx²−y² − (dxz + dyz)/2 − dz² is +0.09, with z along the axis of Vzz; V2's d orbitals hold 3.92 electrons, and dxy + dx²−y² − (dxz + dyz)/2 − dz² is +0.11, with z along the axis of Vzz. These counts move charge from anions to cations, so they compare only between sites with like neighbours, and to about 0.03 electron. A positive imbalance makes Vzz more positive, but uneven p orbitals, which aren't counted, often outweigh it.", "At Cr1, Cr2, Cr3 and Ge, a coarser mesh of k-points may change the gradient by up to a quarter, or by 0.04 × 10²¹ V/m² where it is small.", "Where the asymmetry is near 1, Vzz's sign and axis say little."]}, "run_times": {"this_property": ["r²SCAN single point with electric field gradients, 2 runs (12 atoms, spin-polarised): 53 s (560 k-points) and 95 s (1,125 k-points) on 16 vCPUs (AMD EPYC).", "r²SCAN single point (12 atoms, 560 k-points, spin-polarised): 65 s on 16 vCPUs (Intel Xeon).", "Together these used 57 vCPU-minutes."]}}